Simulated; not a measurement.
{"material": "Lu₃Si₅ on Ga₂AsSb(001)", "family": "semiconductors under one contact", "design": {"semiconductor": "Ga2AsSb", "face": "(001)", "contact": "Lu3Si5"}, "name": "Lu₃Si₅ on Ga₂AsSb(001)", "semiconductor": "Ga2AsSb", "semiconductor_face": "(001)", "contact": "Lu3Si5", "contact_structure": "AlB₂ type with ordered vacancies", "contact_space_group": "P-62m", "spin": "none, so any magnetic order is left out", "terminating_element": null, "segregated_element": null, "method": "Periodic cells of alternating semiconductor and contact, each with two interfaces and its own orientation of the contact, which takes the strain. The learned potential PET-MAD chose each cell's endings and arrangement. Our DFT code then relaxed all but the semiconductor's middle in r²SCAN (PAW, 480 eV). A barrier joins r²SCAN's Fermi level to the bulk's HSE06 band edges through the electrostatic potential in that middle, with spin–orbit coupling in the valence edge. It and the interface energy are means of the cell's two interfaces. The interface energy is against the bulk semiconductor and the strained contact, whose strain energy is the learned potential's, at the chemical potentials given, which are in the middle of any range that is left free, and against the pure element for any added atoms. That with no reservoir has each cell at the potentials that favour it least, of those that the two crystals allow with the difference between the two mixed elements held as given. A relaxation has settled once its forces are under 0.12 eV/Å and the next step promises under 0.03 eV, or once they are under 0.35 eV/Å and two steps have gained under 0.03 eV.", "check_against_measurements": {"summary": "The calculated electron barriers were compared with 84 published values, for cleanly laid metals and a few silicides on 16 semiconductors, and their difference between two semiconductors under one contact was 0.42 eV off (root mean square), or 0.38 eV without two partly finished cases. Diamond, SiC, GaN and ZnO were then set aside, as their barriers had been 0.6 to 1.2 eV off in separate checks of changing the contact, and on the other eleven it was 0.30 eV off, against 0.58 eV for predicting none, with barriers that were 0.16 eV too low on average, and nearly 0.4 eV on ZnS, ZnTe and CdTe. The difference between two contacts on one III–V crystal was worse than predicting none, and so was that between two nitrides or other such compounds on Si or Ge. On Ge, counting a later comparison, six of the seven contacts that were calculated under 0.35 eV measure 0.49 to 0.60. The ordered alloys, InAs, GaSb, AlSb, AlP, BP, BAs, BeTe, CdSe, the polar faces of CdS, compound contacts on any of these but Si and Ge, hole barriers, interface energies and the effect of changing the face are unchecked.", "properties": {"electron barrier": {"bar": "missed, with an error in a change of 0.42 eV, against a bar of 0.40 and 1.50 for predicting no change, once two partly finished cases are counted", "least_change_taken_as_resolved": "0.45 eV"}}, "failed": {"a barrier's change between two contacts on one III–V crystal": "an error in a change of 0.22 eV, against a bar of 0.40 and 0.17 for predicting no change", "a barrier's change between two nitrides or other such compounds on Si or Ge": "an error in a change of 0.36 eV, against a bar of 0.40 and 0.26 for predicting no change"}}, "known_limit": "Where our DFT code holds a lanthanide's 4f shell in the core, it uses pslibrary's PAW files with an added f projector. That projector was set by agreement with VASP, so a repeat in VASP isn't wholly independent.", "notes": ["arsenic's chemical potential is against its layers as r²SCAN relaxed them, which lie much further apart than in grey arsenic", "the 4f electrons of Lu are held in the core, as for a trivalent atom", "every interface is clean and at 0 K; the search lets the outer 3 to 4 Å of each crystal mix, which for a reactive metal can take up most or all of the contact, as that may be only 11 Å thick", "the search is short and can miss the lowest arrangement, and the barriers have no image lowering or band bending", "the k-mesh is shifted to leave out the zone's centre, so states at a band's very edge aren't sampled; a negative barrier means that the Fermi level lies in the band, and its size is rough", "VASP supplied the band edges' small steps from the k-mesh to the true extrema, and the spin–orbit shift", "the two mixed elements' chemical potentials differ as the energies of formation of GaAs and GaSb do, or as nearly as the contact allows", "Ga₂AsSb is an ordered crystal, which stands for the alloy with equal parts", "a parent compound's calculated gap is 0.2 to 0.4 eV too narrow, so this crystal's is probably narrower than the real alloy's"], "caution": "Some of these results are doubtful; see the notes after them.", "electron_barrier_eV": -0.11, "hole_barrier_eV": 0.52, "hse06_band_gap_eV": 0.41, "interface_energy_J_per_m2": 0.49, "interface_energy_with_no_reservoir_J_per_m2": 0.9, "values_are": "means over the cells", "cells_without_a_result": 0, "barrier_standard_error_eV": 0.29, "barrier_standard_error_is": "from the difference between a cell's two interfaces", "chemical_potentials_against_the_elements_eV": {"Ga": -0.2, "As": -0.63, "Sb": -0.2, "Lu": -0.87, "Si": -0.52}, "cells": [{"contact_face": "(10-10)", "contact_strains_percent": [2.9, -2.8], "area_angstrom2": 104.6, "formula": "As24Ga51Lu30Sb24Si41", "electron_barrier_eV": -0.11, "hole_barrier_eV": 0.52, "interface_energy_J_per_m2": 0.49, "rough_electron_barriers_at_the_semiconductors_upper_and_lower_faces_from_the_field_in_its_middle_eV": [0.18, -0.4], "k_mesh": [4, 2, 1], "largest_force_eV_per_angstrom": 0.1, "relaxation_settled": true, "thickest_mixed_layer_angstrom": 1.8, "contact_atoms": 71, "contact_atoms_over_3.6_angstrom_from_the_semiconductors": 41, "structure_from_the_learned_potential": {"lattice_angstrom": [[0.0, 8.351, 0.0], [-12.527, 0.0, 0.0], [0.89, -2.108, 36.91]], "species": ["Lu", "Lu", "Lu", "Lu", "Si", "Si", "Si", "Si", "Si", "Si", "Si", "Si", "Lu", "Lu", "Si", "Si", "Si", "Si", "Lu", "Lu", "Ga", "Ga", "Ga", "Ga", "Lu", "Lu", "Sb", "Sb", "Sb", "Sb", "Sb", "Sb", "Ga", "Ga", "Ga", "Ga", "Ga", "Ga", "As", "As", "As", "As", "As", "As", "Ga", "Ga", "Ga", "Ga", "Ga", "Ga", "Sb", "Sb", "Sb", "Sb", "Sb", "Sb", "Ga", "Ga", "Ga", "Ga", "Ga", "Ga", "As", "As", "As", "As", "As", "As", "Ga", "Ga", "Ga", "Ga", "Ga", "Ga", "Sb", "Sb", "Sb", "Sb", "Sb", "Sb", "Ga", "Ga", "Ga", "Ga", "Ga", "Ga", "As", "As", "As", "As", "As", "As", "Ga", "Ga", "Ga", "Ga", "Ga", "Ga", "Sb", "Sb", "Sb", "Sb", "Sb", "Sb", "Ga", "Ga", "Ga", "Ga", "Ga", "Ga", "As", "As", "As", "As", "As", "As", "Ga", "Si", "Ga", "Ga", "Ga", "Ga", "Lu", "Lu", "Lu", "Lu", "Si", "Si", "Si", "Si", "Si", "Si", "Si", "Si", "Lu", "Lu", "Lu", "Lu", "Lu", "Lu", "Lu", "Lu", "Si", "Si", "Si", "Si", "Si", "Si", "Si", "Si", "Lu", "Lu", "Lu", "Lu", "Si", "Si", "Si", "Si", "Si", "Si", "Si", "Si", "Si", "Si", "Si", "Si", "Lu", "Lu", "Lu", "Lu"], "cartesian_positions_angstrom": [[-11.942, 6.274, -15.318], [-11.941, 2.097, -15.319], [-5.649, 6.274, -15.079], [-5.649, 2.101, -15.08], [-1.396, 4.182, -15.038], [-1.4, 0.008, -15.036], [-7.708, 4.186, -15.097], [-7.707, 0.01, -15.097], [-10.05, 4.191, -14.666], [-10.049, 0.015, -14.665], [-3.734, 4.19, -14.478], [-3.739, 0.014, -14.471], [-8.708, 2.099, -13.281], [-8.708, 6.275, -13.28], [-6.564, 0.02, -13.087], [-6.564, 4.196, -13.087], [-0.249, 0.011, -13.005], [-0.25, 4.186, -13.004], [-2.237, 2.098, -13.023], [-2.237, 6.273, -13.023], [-11.485, 6.272, -12.518], [-11.485, 2.098, -12.519], [-6.106, 2.11, -11.811], [-6.106, 6.286, -11.811], [-10.576, 8.358, -10.637], [-10.576, 4.182, -10.635], [-3.928, 2.096, -10.45], [-3.928, 6.272, -10.45], [-8.333, 2.094, -10.219], [-8.333, 6.271, -10.218], [-0.365, 2.096, -10.156], [-0.365, 6.271, -10.155], [-4.141, 4.184, -8.834], [-4.141, 8.36, -8.834], [-8.236, 4.183, -8.578], [-8.237, 8.359, -8.578], [-0.134, 4.185, -8.53], [-0.134, 0.009, -8.531], [-10.431, 0.001, -7.316], [-10.431, 4.177, -7.316], [-6.163, 0.004, -7.309], [-6.163, 4.179, -7.309], [-2.184, 8.36, -7.236], [-2.184, 4.185, -7.236], [-10.438, 6.267, -5.909], [-10.438, 2.091, -5.909], [-6.247, 6.267, -5.915], [-6.247, 2.092, -5.915], [-2.104, 6.273, -5.877], [-2.104, 2.097, -5.877], [-8.351, 6.264, -4.326], [-8.351, 2.088, -4.326], [-4.176, 6.264, -4.326], [-4.176, 2.088, -4.326], [-12.527, 6.264, -4.326], [0.0, 2.088, -4.326], [-8.351, 8.351, -2.748], [-8.351, 4.176, -2.748], [-4.176, 8.351, -2.748], [-4.176, 4.176, -2.748], [0.0, 0.0, -2.748], [0.0, 4.176, -2.748], [-10.439, 0.0, -1.374], [-10.439, 4.176, -1.374], [-6.264, 0.0, -1.374], [-6.264, 4.176, -1.374], [-2.088, 8.351, -1.374], [-2.088, 4.176, -1.374], [-10.439, 6.264, 0.0], [-10.439, 2.088, 0.0], [-6.264, 6.264, 0.0], [-6.264, 2.088, 0.0], [-2.088, 6.264, 0.0], [-2.088, 2.088, 0.0], [-8.351, 6.264, 1.579], [-8.351, 2.088, 1.579], [-4.176, 6.264, 1.579], [-4.176, 2.088, 1.579], [-12.527, 6.264, 1.579], [0.0, 2.088, 1.579], [-8.351, 8.351, 3.158], [-8.351, 4.176, 3.158], [-4.176, 8.351, 3.158], [-4.176, 4.176, 3.158], [0.0, 0.0, 3.158], [0.0, 4.176, 3.158], [-10.439, 0.0, 4.531], [-10.439, 4.176, 4.531], [-6.264, 0.0, 4.531], [-6.264, 4.176, 4.531], [-2.088, 8.351, 4.531], [-2.088, 4.176, 4.531], [-10.418, 6.256, 5.921], [-10.416, 2.097, 5.935], [-6.327, 6.258, 5.86], [-6.326, 2.095, 5.87], [-2.015, 6.258, 5.914], [-2.014, 2.096, 5.916], [-4.204, 6.264, 7.352], [-4.197, 2.078, 7.368], [-8.346, 6.128, 7.516], [-8.339, 2.202, 7.539], [-12.48, 6.205, 7.605], [-12.489, 2.144, 7.624], [-4.304, 4.177, 8.859], [-4.244, -0.01, 8.888], [-8.613, 4.181, 9.383], [-8.34, 8.33, 8.881], [-12.454, 8.342, 9.117], [-12.574, 4.186, 9.359], [-2.243, 8.302, 10.318], [-2.39, 4.215, 10.335], [-6.252, 8.321, 10.342], [-6.188, 4.175, 10.402], [-10.274, 8.343, 10.446], [-11.2, 4.168, 11.573], [-3.216, 2.056, 11.68], [-3.15, 6.28, 11.781], [-5.683, 2.07, 11.748], [-5.619, 6.248, 11.772], [-11.212, 1.637, 12.282], [-11.205, 6.703, 12.277], [-8.116, 8.344, 12.425], [-8.253, 4.165, 12.304], [-1.319, 4.197, 12.811], [-1.288, 8.31, 12.839], [-9.162, 6.271, 14.012], [-9.163, 2.068, 14.015], [-2.773, 6.255, 14.162], [-2.74, 2.079, 14.131], [-6.717, 2.08, 14.045], [-6.712, 6.256, 14.05], [-0.396, 2.095, 14.487], [-0.41, 6.235, 14.52], [-4.727, 8.336, 14.598], [-4.736, 4.174, 14.614], [-11.04, 4.169, 14.681], [-11.066, 8.339, 14.796], [-7.864, 8.339, 16.055], [-1.611, 8.341, 16.306], [-7.865, 4.163, 16.045], [-1.618, 4.164, 16.329], [-9.911, 2.087, 16.309], [-3.669, 2.078, 16.376], [-9.913, 6.24, 16.311], [-3.667, 6.252, 16.401], [-12.26, 2.084, 16.811], [-5.996, 2.078, 16.596], [-12.265, 6.249, 16.827], [-5.997, 6.252, 16.6], [-10.809, 8.339, 18.159], [-4.579, 8.341, 18.187], [-10.809, 4.163, 18.152], [-4.582, 4.161, 18.191], [-8.321, 2.082, 18.081], [-2.123, 2.078, 18.249], [-8.321, 6.252, 18.081], [-2.119, 6.255, 18.26], [-12.256, 2.079, 19.576], [-5.97, 2.075, 19.541], [-12.254, 6.252, 19.582], [-5.969, 6.252, 19.54], [-9.884, 2.078, 19.962], [-3.656, 2.078, 20.141], [-9.882, 6.25, 19.963], [-3.655, 6.255, 20.147], [-1.628, 8.343, 20.173], [-7.864, 8.34, 20.046], [-1.631, 4.163, 20.177], [-7.862, 4.165, 20.046]]}, "structure_relaxed_in_r2scan": {"lattice_angstrom": [[0.0, 8.351, 0.0], [-12.527, 0.0, 0.0], [0.832, -2.11, 36.977]], "species": ["Lu", "Lu", "Lu", "Lu", "Si", "Si", "Si", "Si", "Si", "Si", "Si", "Si", "Lu", "Lu", "Si", "Si", "Si", "Si", "Lu", "Lu", "Ga", "Ga", "Ga", "Ga", "Lu", "Lu", "Sb", "Sb", "Sb", "Sb", "Sb", "Sb", "Ga", "Ga", "Ga", "Ga", "Ga", "Ga", "As", "As", "As", "As", "As", "As", "Ga", "Ga", "Ga", "Ga", "Ga", "Ga", "Sb", "Sb", "Sb", "Sb", "Sb", "Sb", "Ga", "Ga", "Ga", "Ga", "Ga", "Ga", "As", "As", "As", "As", "As", "As", "Ga", "Ga", "Ga", "Ga", "Ga", "Ga", "Sb", "Sb", "Sb", "Sb", "Sb", "Sb", "Ga", "Ga", "Ga", "Ga", "Ga", "Ga", "As", "As", "As", "As", "As", "As", "Ga", "Ga", "Ga", "Ga", "Ga", "Ga", "Sb", "Sb", "Sb", "Sb", "Sb", "Sb", "Ga", "Ga", "Ga", "Ga", "Ga", "Ga", "As", "As", "As", "As", "As", "As", "Ga", "Si", "Ga", "Ga", "Ga", "Ga", "Lu", "Lu", "Lu", "Lu", "Si", "Si", "Si", "Si", "Si", "Si", "Si", "Si", "Lu", "Lu", "Lu", "Lu", "Lu", "Lu", "Lu", "Lu", "Si", "Si", "Si", "Si", "Si", "Si", "Si", "Si", "Lu", "Lu", "Lu", "Lu", "Si", "Si", "Si", "Si", "Si", "Si", "Si", "Si", "Si", "Si", "Si", "Si", "Lu", "Lu", "Lu", "Lu"], "cartesian_positions_angstrom": [[-11.99, 6.268, -15.381], [-11.991, 2.098, -15.379], [-5.71, 6.275, -15.166], [-5.713, 2.089, -15.168], [-1.437, 4.183, -15.062], [-1.427, 0.006, -15.073], [-7.766, 4.182, -15.048], [-7.759, 0.008, -15.066], [-10.116, 4.185, -14.689], [-10.111, 0.008, -14.701], [-3.777, 4.183, -14.43], [-3.752, 0.007, -14.484], [-8.724, 2.092, -13.302], [-8.721, 6.275, -13.3], [-6.525, 0.007, -13.1], [-6.512, 4.184, -13.095], [-0.268, 0.006, -13.049], [-0.272, 4.184, -13.042], [-2.241, 2.094, -13.067], [-2.239, 6.27, -13.067], [-11.494, 6.272, -12.518], [-11.497, 2.094, -12.516], [-6.19, 2.093, -11.794], [-6.188, 6.273, -11.793], [-10.575, 8.356, -10.729], [-10.576, 4.182, -10.739], [-3.971, 2.09, -10.487], [-3.969, 6.268, -10.487], [-8.379, 2.093, -10.193], [-8.378, 6.268, -10.192], [-0.426, 2.092, -10.171], [-0.425, 6.27, -10.172], [-4.14, 4.179, -8.87], [-4.14, 8.354, -8.868], [-8.235, 4.179, -8.553], [-8.234, 8.356, -8.553], [-0.08, 4.181, -8.557], [-0.08, 0.004, -8.554], [-10.415, 0.003, -7.288], [-10.416, 4.179, -7.289], [-6.142, 0.003, -7.293], [-6.143, 4.178, -7.295], [-2.163, 8.355, -7.264], [-2.163, 4.179, -7.266], [-10.439, 6.266, -5.905], [-10.439, 2.091, -5.905], [-6.244, 6.265, -5.912], [-6.244, 2.09, -5.912], [-2.101, 6.266, -5.897], [-2.101, 2.091, -5.897], [-8.351, 6.264, -4.326], [-8.351, 2.088, -4.326], [-4.176, 6.264, -4.326], [-4.176, 2.088, -4.326], [-12.527, 6.264, -4.326], [0.0, 2.088, -4.326], [-8.351, 8.351, -2.748], [-8.351, 4.176, -2.748], [-4.176, 8.351, -2.748], [-4.176, 4.176, -2.748], [0.0, 0.0, -2.748], [0.0, 4.176, -2.748], [-10.439, 0.0, -1.374], [-10.439, 4.176, -1.374], [-6.264, 0.0, -1.374], [-6.264, 4.176, -1.374], [-2.088, 8.351, -1.374], [-2.088, 4.176, -1.374], [-10.439, 6.264, 0.0], [-10.439, 2.088, 0.0], [-6.264, 6.264, 0.0], [-6.264, 2.088, 0.0], [-2.088, 6.264, 0.0], [-2.088, 2.088, 0.0], [-8.351, 6.264, 1.579], [-8.351, 2.088, 1.579], [-4.176, 6.264, 1.579], [-4.176, 2.088, 1.579], [-12.527, 6.264, 1.579], [0.0, 2.088, 1.579], [-8.351, 8.351, 3.158], [-8.351, 4.176, 3.158], [-4.176, 8.351, 3.158], [-4.176, 4.176, 3.158], [0.0, 0.0, 3.158], [0.0, 4.176, 3.158], [-10.439, 0.0, 4.531], [-10.439, 4.176, 4.531], [-6.264, 0.0, 4.531], [-6.264, 4.176, 4.531], [-2.088, 8.351, 4.531], [-2.088, 4.176, 4.531], [-10.404, 6.255, 5.943], [-10.352, 2.097, 5.911], [-6.311, 6.26, 5.867], [-6.287, 2.09, 5.872], [-1.994, 6.255, 5.942], [-2.013, 2.097, 5.937], [-4.187, 6.265, 7.361], [-4.185, 2.07, 7.395], [-8.317, 6.108, 7.513], [-8.29, 2.209, 7.52], [-12.449, 6.215, 7.627], [-12.406, 2.205, 7.518], [-4.269, 4.188, 8.895], [-4.093, -0.03, 8.936], [-8.689, 4.16, 9.352], [-8.248, 8.327, 8.864], [-12.409, 8.445, 9.026], [-12.634, 4.142, 9.351], [-2.049, 8.383, 10.281], [-2.354, 4.183, 10.335], [-6.175, 8.297, 10.347], [-6.249, 4.143, 10.343], [-10.178, 8.398, 10.416], [-11.345, 4.19, 11.603], [-3.072, 2.049, 11.514], [-3.485, 6.216, 12.362], [-5.588, 2.098, 11.712], [-5.837, 6.163, 11.786], [-11.1, 1.681, 12.241], [-11.138, 6.742, 12.182], [-8.062, 8.335, 12.396], [-8.356, 4.176, 12.27], [-1.484, 4.259, 12.884], [-1.484, 8.198, 12.888], [-9.217, 6.274, 14.011], [-9.115, 2.058, 14.016], [-2.768, 6.235, 14.529], [-2.866, 2.064, 14.139], [-6.693, 2.079, 14.029], [-6.823, 6.245, 14.081], [-0.523, 2.07, 14.514], [-0.444, 6.232, 14.581], [-4.767, 8.278, 14.692], [-4.771, 4.224, 14.678], [-11.12, 4.122, 14.656], [-11.142, 8.368, 14.73], [-7.948, 8.342, 15.974], [-1.7, 8.358, 16.318], [-7.953, 4.156, 15.951], [-1.704, 4.137, 16.337], [-9.96, 2.074, 16.301], [-3.73, 2.078, 16.412], [-9.984, 6.246, 16.297], [-3.773, 6.247, 16.571], [-12.304, 2.073, 16.803], [-6.047, 2.073, 16.534], [-12.313, 6.245, 16.873], [-6.078, 6.244, 16.608], [-10.807, 8.343, 18.152], [-4.624, 8.371, 18.28], [-10.799, 4.153, 18.149], [-4.632, 4.127, 18.282], [-8.403, 2.074, 18.1], [-2.233, 2.069, 18.314], [-8.413, 6.249, 18.089], [-2.16, 6.251, 18.331], [-12.314, 2.074, 19.634], [-6.005, 2.073, 19.721], [-12.304, 6.246, 19.635], [-6.016, 6.249, 19.676], [-9.94, 2.072, 19.976], [-3.704, 2.072, 20.239], [-9.941, 6.247, 19.968], [-3.714, 6.249, 20.198], [-1.715, 8.339, 20.287], [-7.958, 8.337, 20.137], [-1.717, 4.157, 20.284], [-7.957, 4.16, 20.141]]}}], "notes_on_the_results": {"notes": ["at electron barriers under 0.19 eV the Fermi level is inside r²SCAN's own conduction band, whose electrons may hold the barrier up", "in its cell the two crystals have mixed, so the interface isn't abrupt: the barrier there is that of the mixed layer found, and not of the contact's own crystal and face, and the interface energy includes the heat of that reaction, as far as this thin cell and short search let it go", "the search could add or remove atoms at the chemical potentials given, as if from a reservoir, and the interface energy includes what that gained; had the two crystals been their only source, with pure elements left over or the alloy's proportions shifted, the same cells would give 0.90 J/m², or less if those elements reacted in turn", "along (001) this ordered alloy is a stack of pure planes, and the search tried only three of each face's four endings, so which parent compound's layer meets the contact, and a surplus of up to a plane, may come from that limit or from only a slight preference"]}, "run_times": ["structure search with the learned potential PET-MAD (170 atoms): 1,004 s on 16 vCPUs (AMD EPYC).", "r²SCAN relaxation in our DFT code (170 atoms): 1,875 s on 16 vCPUs (AMD EPYC).", "r²SCAN single point in our DFT code (170 atoms): 358 s on 60 vCPUs (Intel Xeon)."]}